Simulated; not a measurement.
{"formula": "MgVO(AsO4)", "space_group": "P2_12_12_1", "property": "band gap and magnetic moments under pressure", "method": {"name": "r²SCAN, from cells of slightly less and more volume with the shape and atoms relaxed, at 0 K", "program": "dft", "known_error": "In our tests of r²SCAN on nine mostly stiff crystals without moments, the gap's dE/d ln V was on average 1.0 eV from the measured one and its dE/dP 7 meV per GPa, though a soft crystal's error per GPa can be many times that, and those tests say nothing of a magnet's slopes."}, "notes": ["The remaining notes are on the crystal's structure and ground state.", "r²SCAN can choose the wrong magnetic order, or give one to a crystal that really has none."], "caution": "The crystal's structure or ground state is in some doubt; see the notes after the results.", "values": {"gap_slope_with_pressure_meV_per_GPa": -17.6, "gap_slope_with_log_volume_eV": 1.07, "least_direct_gap_slope_with_log_volume_eV": 1.1, "log_moment_slope_with_log_volume": 0.22, "hydrostatic_bulk_modulus_GPa": 61.0}, "structure": {"cell": {"a": 6.031, "b": 8.139, "c": 8.254}, "sites": [["Mg", "4a", 0.1242, 0.162, 0.3217], ["V", "4a", 0.2417, 0.7566, 0.4915], ["As", "4a", -0.0014, 0.076, 0.6909], ["O", "4a", -0.0009, 0.1507, 0.1058], ["O", "4a", 0.011, 0.3824, 0.8862], ["O", "4a", 0.0256, 0.2109, 0.5403], ["O", "4a", 0.2381, 0.6257, 0.7112], ["O", "4a", 0.2207, 0.0649, 0.8196]], "relaxed_in": "r²SCAN", "starting_structure": "a calculated one from the Materials Project"}, "ground_state": {"method": "r²SCAN", "program": "dft", "energy_above_hull_meV_per_atom": 167, "band_gap_eV": 0.86, "magnetic_order": "antiferromagnetic"}, "notes_on_the_results": {"notes": ["With 2% less and more volume (steps of 0.02 in ln V), and the shape and atoms relaxed, in the same magnetic order, the pressure changes by +1.23 and −1.21 GPa, which is a bulk modulus of 61.0 GPa. Each 1% of volume changes a by 0.46%, b by 0.43% and c by 0.11%.", "The r²SCAN gap changes by −19 meV when squeezed and by +24 meV when stretched, so dE/d ln V is 1.07 eV and dE/dP is −17.6 meV per GPa.", "The least direct gap changes by −19 meV when squeezed and by +25 meV when stretched, so its dE/d ln V is 1.10 eV and its dE/dP is −18.1 meV per GPa.", "The integral of the spin density's size, which is 0.26 μB per atom, changes by −0.45% when squeezed and by +0.44% when stretched, so d ln m/d ln V is 0.22.", "The remaining notes are on the crystal's structure and ground state.", "In its magnetic order, a distortion shifts atoms by up to 0.03 Å, which is averaged out in the structure that is given.", "Without a U, the gap in r²SCAN of a compound with moments on an open d shell can be several times too narrow."]}, "run_times": {"this_property": ["r²SCAN relaxation in a fixed cell, 9 runs (64 atoms, 54 k-points, spin-polarised): from 5.7 min (2 steps) to 22 min (7 steps) on 16 vCPUs (Intel Xeon), summing to 1.8 h.", "r²SCAN single point with band energies, 3 runs (64 atoms, 54 k-points, bands at 35 k-points, spin-polarised): 4.0 to 5.7 min each on 16 vCPUs (Intel Xeon), summing to 15 min.", "Together these used 33 vCPU-hours."]}}